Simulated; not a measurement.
{"formula": "In2SiF6", "space_group": "Fm-3m", "property": "refractive index and optical absorption", "method": {"name": "r²SCAN by independent particles, moved to HSE06's gap, without excitons, local fields, phonons or spin–orbit coupling", "program": "dft", "known_error": "In our tests on 54 crystals with direct gaps over 1.2 eV, it missed the refractive index measured below the gap by 3% on average, while Abbe numbers were about a quarter too high, and absorption near the edge was often only half the measured."}, "notes": ["The onsets rest on HSE06's gap, which is too narrow in such halides, and leave out excitons, which lower a real edge and so take back part of that error. In our tests on five, that gap lay from 1.5 eV under the measured edge of absorption to 0.3 above it.", "The remaining notes are on the crystal's structure and ground state.", "The gap of a halide in r²SCAN is typically 25 to 35% too narrow, by our tests."], "caution": "The crystal's structure or ground state is in some doubt; see the notes after the results.", "values": {"refractive_index_at_long_wavelengths": 1.72, "electronic_permittivity": 2.96, "refractive_index_at_589_nm": 1.77, "abbe_number": 21, "onset_of_direct_absorption_at_1_per_μm_eV": 4.7, "onset_above_band_gap_eV": 0.01, "onset_of_direct_absorption_at_10_per_μm_eV": 4.79, "direct_absorption_at_589_nm_per_μm": 0, "efficiency_of_an_ideal_solar_cell_0.5_μm_thick_by_direct_absorption_percent": 0.0}, "structure": {"cell": {"a": 8.439}, "sites": [["In", "8c", 0.25, 0.25, 0.25], ["Si", "4a", 0, 0, 0], ["F", "24e", 0.2014, 0, 0]], "relaxed_in": "r²SCAN", "starting_structure": "a calculated one, made by putting other elements into a structure from the Materials Project or the Crystallography Open Database and relaxing it with the learned potential PET-OMat"}, "ground_state": {"method": "r²SCAN", "program": "dft", "energy_above_hull_meV_per_atom": 23, "magnetic_order": "none"}, "notes_on_the_results": {"notes": ["Every transition is moved up by 0.61 eV, which makes the least direct gap 4.69 eV, as in HSE06. That is also its band gap.", "The transition across r²SCAN's least direct gap, at X, is allowed: its Kane energy 2|p|²/m is 3.83 eV, as a mean over polarisations. That is summed over the 2 transitions within about 0.03 eV of the lowest.", "Up to 12 eV, the mean ε₂, smoothed by 0.1 eV, has peaks of 5.1 at 5.9 eV, 2.8 at 8.3 eV and 0.98 at 11.5 eV.", "The remaining notes are on the crystal's structure and ground state.", "The crystal lies 23 meV per atom above another structure of this formula, one built by analogy with a form of In₂TiF₆, in space group Fmmm."]}, "run_times": {"this_property": ["HSE06 single point (9 atoms, 4×4×4 k-mesh): 4 s on 16 vCPUs (AMD EPYC).", "r²SCAN single point with independent-particle optics (9 atoms, 5×5×5 k-mesh, 67 bands, k·p interpolation between the k-points): 17 s on 4 vCPUs (AMD EPYC).", "r²SCAN single point with independent-particle optics (9 atoms, 5×5×5 k-mesh, 1 k-point for the optics, 18 empty bands): 6 s on 4 vCPUs (AMD EPYC).", "Together these used 2.6 vCPU-minutes."]}}